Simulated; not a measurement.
{"formula": "ZrCo5Si3", "space_group": "P6_3/m", "property": "orbital make-up of the electronic states", "method": {"name": "r²SCAN, with Löwdin's projections of the states", "program": "our DFT code", "known_error": "In our tests on 61 crystals, our DFT code and VASP agreed within 0.05 eV on a centre and 1 point on a share nine times in ten, but another choice of orbitals often changes a share by 10 to 60% of itself, and typically moves a centre by 0.1 eV, or by 0.3 for an early metal's d and 0.7 for a metal's p."}, "notes": ["Our DFT code projects the states on free atoms' orbitals, made orthogonal by Löwdin's method, and our own script averages over energy, so counts and shares are approximate.", "A shell's centre is the mean energy of the middle 80% of its filled states, over all its element's atoms, and its marks are the means around their 10% and 90% points. Its count includes its share of the bonds, so a formally empty shell has one too.", "Energies are from the Fermi level, and states are counted down to −12 eV, or −17 for Zr 4d and Si 3p. A shell may have gaps between its marks, so its centre is a mean and needn't be a level. Weight in a distant band can pull a mark far out, and the centre too.", "Densities of states are of both spins, and are converged to about 5%, except beside narrow peaks and in dips. Those at the Fermi level are averaged over about 0.1 eV, so beside a steep edge they take in its tail.", "The rest of the states lies in shells that aren't named, such as most elements' outer s, or in no orbital, as between the atoms. Most metals' empty p shells aren't projected on, so their neighbours' counts and shares take in part of that weight.", "The remaining notes are on the crystal's structure and ground state.", "r²SCAN puts the magnetic metals Cr, Fe and Co too low in energy beside many of their compounds, so one that has been made can seem unstable, most of all where that element is among its competing phases.", "r²SCAN can give a metal moments that are too large, or that the real one lacks, and can choose the wrong order."], "caution": "The crystal's structure or ground state is in some doubt; see the notes after the results.", "structure": {"cell": {"a": 14.408, "c": 3.609}, "sites": [["Zr", "6h", 0.1001, 0.3938, 0.25], ["Co", "6h", 0.0272, 0.127, 0.25], ["Co", "6h", 0.0498, 0.7798, 0.25], ["Co", "6h", 0.2238, 0.6518, 0.25], ["Co", "6h", 0.4152, 0.1495, 0.25], ["Co", "6h", 0.5341, 0.0741, 0.25], ["Si", "6h", 0.0593, 0.6298, 0.25], ["Si", "6h", 0.2517, 0.1346, 0.25], ["Si", "6h", 0.5553, 0.318, 0.25]], "relaxed_in": "r²SCAN", "starting_structure": "a calculated one from the Materials Project"}, "values": {"filled_shells": {"Zr 4d": {"electrons_per_atom": 3.1, "centre_eV": -2.76, "lower_mark_eV": -6.9, "upper_mark_eV": -0.5}, "Co 3d": {"electrons_per_atom": 8.0, "centre_eV": -2.06, "lower_mark_eV": -4.2, "upper_mark_eV": -0.6}, "Si 3p": {"electrons_per_atom": 3.0, "centre_eV": -4.21, "lower_mark_eV": -6.9, "upper_mark_eV": -1.6}}, "states_at_the_fermi_level_per_eV_per_atom": 0.47, "mean_states_per_eV_per_atom_in_ranges_from_the_fermi_level": {"−1.5 to 0 eV": 1.31, "−0.3 to 0 eV": 0.66, "0 to 0.3 eV": 0.38, "0 to 1.5 eV": 0.57}, "shares_at_the_fermi_level_percent": {"Co 3d": 69, "Zr 4d": 12, "Si 3p": 11, "the rest": 8}, "states_at_the_fermi_level_per_eV_per_atom_of_its_element": {"Zr 4d": 0.52, "Co 3d": 0.59, "Si 3p": 0.15}}, "ground_state": {"method": "r²SCAN", "program": "our DFT code", "energy_above_hull_meV_per_atom": 9, "magnetic_order": "ferromagnetic", "kind_of_order_is_decided_in_this_method": false}, "notes_on_the_results": {"notes": ["Within 1.5 eV of the Fermi level the density of states, per eV and atom and averaged over about 0.1 eV, is highest (2.06) at −1.10 eV. It stays above half of that from −2.93 to −0.63 eV, which reaches beyond those 1.5 eV. Within 1.5 eV of the Fermi level it is lowest (0.36) at +0.20 eV.", "The remaining notes are on the crystal's structure and ground state.", "The magnetic order is undecided, since the lowest states are too close to rank with confidence."]}, "run_times": {"this_property": ["Our DFT code, r²SCAN single point with density of states (54 atoms, 90 k-points, 648-point k-mesh for the density of states, spin-polarised): 13 min on 16 vCPUs (AMD EPYC)."]}}